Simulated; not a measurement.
{"formula": "Pb2In3PaTe6", "space_group": "C2/m", "property": "Bader charges", "method": {"name": "r²SCAN+rVV10, with Bader's analysis of the density", "program": "our DFT code", "known_error": "In our tests on over 100 crystals, our DFT code's and VASP's mean charges of an element differed by 0.01 e in the median, and by about 0.3 e at most, in perchlorates, where our DFT code's match a calculation with all the electrons."}, "notes": ["A Bader charge is not an oxidation state: in a salt it's usually smaller, and in an alloy it also counts how the atoms share the space.", "Our own script averages the atoms' charges, and gives any maximum of the density on a bond between two like atoms of a non-metal or metalloid to those atoms.", "The values leave out spin–orbit coupling.", "The remaining notes are on the crystal's structure and ground state.", "Few compounds of Pa have been made, so a missing competing phase is likelier than usual.", "Without spin–orbit coupling, the gap in r²SCAN+rVV10 of a compound of Pb, Bi or Po can be far wider than the real one, as it is in PbTe and Bi₂Te₃.", "With spin–orbit coupling a gap in r²SCAN+rVV10 is usually too narrow, so it needn't be nearer the real one than the gap without."], "values": {"mean_charges_e": {"Pb": 0.75, "In": 0.55, "Pa": 1.83, "Te": -0.83}, "mean_basin_volumes_Å3": {"Pb": 27.9, "In": 29.1, "Pa": 22.9, "Te": 40.9}}, "structure": {"cell": {"a": 7.867, "b": 13.494, "c": 8.167, "beta": 108.29}, "sites": [["Pb", "4g", 0, 0.1661, 0], ["In", "2c", 0, 0, 0.5], ["In", "4h", 0, 0.3304, 0.5], ["Pa", "2b", 0, 0.5, 0], ["Te", "4i", 0.2703, 0, 0.2388], ["Te", "8j", 0.2314, 0.3444, 0.2297]], "relaxed_in": "r²SCAN+rVV10", "starting_structure": "a calculated one from the Alexandria database"}, "ground_state": {"method": "r²SCAN+rVV10", "program": "our DFT code", "energy_above_hull_meV_per_atom": 33, "magnetic_order": "none"}, "run_times": {"this_property": ["Our DFT code, r²SCAN+rVV10 single point with Bader charges (12 atoms, 96 k-points): 39 s on 16 vCPUs (Intel Xeon)."]}}